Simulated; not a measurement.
{"material": "amorphous Zn₇₉Ge₂₁ oxide", "nominal_atomic_percent": {"Ge": 9.5, "O": 54.75, "Zn": 35.75}, "how_its_cells_were_made": "The learned potential PET-MAD-S 1.6 cooled 6 melts of about 100 atoms (starting temperature 2800 to 3800 K) at 62 to 84 K/ps, with its pressure corrected to DFT's, to 45% of their starting temperature, and then to 300 K in a few ps. VASP, in r²SCAN+rVV10 without spin, then relaxed each glass's atoms and volume at 0 K. Springs kept the hot anions from pairing. So fast a quench leaves more disorder than a real glass has, and the composition may really crystallise or unmix.", "cell": "Number 4 of 6. One cell's values scatter about the glass's.", "atoms_in_the_cell": {"Ge": 10, "O": 56, "Zn": 36}, "structure": {"method": "A learned potential's quench, last relaxed in r²SCAN+rVV10 by our DFT code.", "cubic_cell_side_angstrom": 10.841, "positions_angstrom": {"Ge": [[1.81, 3.12, 7.39], [8.05, 9.36, 1.5], [6.29, 10.23, 8.95], [9.64, 2.21, 3.63], [1.55, 8.82, 8.17], [4.49, 7.73, 3.34], [8.24, 6.19, 5.82], [1.18, 3.5, 1.81], [5.41, 5.08, 10.81], [5.82, 6.23, 7.78]], "O": [[3.48, 0.29, 0.83], [9.07, 8.85, 2.79], [0.2, 3.61, 8.09], [3.82, 6.13, 3.25], [2.56, 4.21, 8.77], [1.02, 4.96, 3.07], [10.36, 0.7, 4.09], [9.11, 7.65, 6.32], [6.23, 7.92, 3.43], [4.88, 3.45, 10.42], [9.04, 5.16, 7.01], [2.89, 4.26, 1.46], [5.54, 0.48, 4.81], [6.73, 10.46, 2.04], [10.2, 2.85, 2.04], [6.11, 5.18, 1.57], [2.79, 0.27, 4.23], [9.0, 10.26, 0.31], [7.9, 2.02, 3.66], [6.19, 2.43, 6.58], [4.83, 4.77, 7.53], [10.06, 3.54, 4.7], [1.09, 7.45, 1.26], [7.69, 2.58, 0.61], [9.63, 7.23, 9.64], [1.8, 2.45, 3.2], [9.13, 5.69, 1.66], [6.51, 1.07, 9.49], [3.38, 2.09, 7.48], [7.93, 10.09, 5.32], [10.14, 1.42, 9.72], [8.0, 9.92, 8.58], [7.43, 7.88, 0.8], [3.93, 8.46, 4.84], [5.49, 9.3, 10.18], [0.09, 9.8, 8.36], [4.02, 6.19, 10.6], [0.93, 1.72, 6.61], [4.95, 2.3, 2.21], [6.5, 5.61, 9.5], [1.21, 7.1, 7.82], [4.23, 3.57, 4.45], [0.92, 10.25, 1.55], [3.88, 8.62, 1.93], [2.04, 4.46, 6.21], [6.49, 5.93, 6.09], [5.42, 10.24, 7.43], [2.5, 9.53, 6.9], [4.25, 7.2, 7.81], [6.86, 7.65, 8.08], [2.48, 8.81, 9.67], [0.49, 8.78, 4.4], [0.54, 4.64, 0.3], [8.38, 5.91, 4.13], [1.52, 2.24, 0.48], [8.85, 1.67, 6.97]], "Zn": [[2.17, 9.37, 4.93], [2.44, 4.96, 10.5], [6.76, 1.77, 2.08], [2.25, 6.22, 2.15], [8.33, 1.16, 10.42], [5.42, 4.05, 5.82], [4.33, 8.82, 6.69], [4.68, 1.03, 6.52], [4.2, 7.91, 9.71], [2.31, 4.09, 4.38], [10.47, 6.42, 0.41], [4.65, 4.28, 2.66], [1.25, 1.25, 4.82], [4.38, 3.24, 8.61], [0.25, 3.15, 9.91], [2.75, 5.81, 7.5], [3.74, 2.2, 0.64], [9.56, 9.2, 9.57], [0.19, 8.67, 2.52], [7.66, 7.21, 9.85], [7.83, 8.98, 6.89], [9.66, 9.67, 4.61], [7.46, 6.6, 2.41], [8.65, 4.0, 1.16], [2.29, 0.56, 2.37], [2.29, 9.12, 0.72], [5.01, 10.07, 1.13], [10.02, 5.2, 3.49], [10.44, 0.83, 7.8], [7.32, 1.99, 8.02], [9.77, 3.38, 6.62], [4.28, 1.62, 3.89], [6.42, 9.77, 4.09], [0.24, 0.65, 0.35], [10.19, 6.57, 7.8], [7.4, 1.21, 5.41]]}}, "density": {"method": "The volume that VASP's r²SCAN+rVV10 gave after the learned potential's quench.", "known_error": "It was 4% from the measured density (root mean square) in 45 oxide glasses and dense films.", "g_per_cm3": 5.18}, "thermal_conductivity": {"method": "Calculated by the harmonic theory of Allen and Feldman, in r²SCAN+rVV10 without spin, by our plane-wave PAW DFT code. That relaxed the cell's atoms again at its volume, to 0.003 eV/Å, and found its force constants by perturbation theory, at 500 eV and Γ. They were interpolated to 4×4×4 wavevectors, with the long-ranged forces of the Born charges. A mode's diffusivity sums its couplings to the others by the heat flux, and we gave that sum's delta function a Gaussian's standard deviation of 0.96 meV, which is four spacings of the lower half of the modes. The modes have Bose–Einstein statistics, and the structure is frozen at every temperature. Anharmonicity, the long free paths of sound waves, any electrons' heat and a film's interfaces are left out.", "known_error": "It usually reads low, and it failed its check on films. For about 55 bulk oxide glasses at room temperature, it gave a median 0.8 of the measured value, and 0.65 to 1.1 for eight in ten. About a quarter of those were measured as diffusivities, which we multiplied by our own heat capacities. For 19 oxide and nitride films the median was 0.8 too, but that range was 0.5 to 1.6, and it predicted the changes between one laboratory's films no better than assuming none. In–Zn and In–Ga–Zn oxides read 0.45 to 0.75, and no oxide of Hf or Zr could be checked. Other temperatures are nearly unchecked, and the cold values can be much lower still, as Si₃N₄'s was at 100 K.", "at_300_k_w_per_m_k": 0.686, "along_x_y_and_z_at_300_k_w_per_m_k": [0.705, 0.651, 0.704], "by_temperature_w_per_m_k": {"100 K": 0.422, "150 K": 0.533, "200 K": 0.605, "250 K": 0.653, "300 K": 0.686, "400 K": 0.727, "500 K": 0.749, "600 K": 0.762}}, "dielectric_response": {"method": "Perturbation theory in r²SCAN+rVV10 by our DFT code, on a shifted 2×2×2 mesh, with the ions' part from the harmonic modes at Γ. One soft mode can dominate that part in a cell.", "known_error": "These weren't themselves checked against measurements. In 356 oxide cells both constants were a median 2% above those of a method in VASP, whose static constant erred by about 25% against measured oxides. That one was 1.6 to 1.8 times too high for five of nine films with much La or Zr, and only 0.4 to 0.6 of the four highest measured constants, those of Nb₂O₅, SrTa₂O₆, LaLuO₃ and a bismuth borate.", "electronic_dielectric_constant": 3.77, "static_dielectric_constant": 10.5, "mean_born_charges_e": {"Ge": 3.29, "O": -1.93, "Zn": 2.09}}, "run_times": ["r²SCAN+rVV10 relaxation, perturbation theory with a field and Allen–Feldman sums in our DFT code (102 atoms): 728 s on 16 vCPUs (AMD EPYC)."]}